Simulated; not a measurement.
{"formula": "Ba3CeMn2O9", "space_group": "P-3m1", "property": "magnetic ground state among collinear orders", "method": {"name": "r²SCAN+U (U = 1 eV on Ce and 1.7 eV on Mn)", "program": "dft", "known_error": "On oxides and halides with a U in our tests, it told rightly whether a magnet has a net moment or is an antiferromagnet in 158 of 184, missed measured ordered moments by 0.3 μB on average, and gave an order to 10 of 11 that really have none."}, "notes": ["The moments are spins alone, and a site's is that within a sphere whose radius is about 0.4 of its atom's shortest bond.", "In our tests on oxides, the gap in r²SCAN with a U missed measured ones by 0.5 eV on average, and was about as often too wide as too narrow."], "caution": "Some of these results are doubtful; see the notes after them.", "structure": {"cell": {"a": 5.733, "c": 7.106}, "sites": [["Ba", "1a", 0, 0, 0], ["Ba", "2d", "1/3", "2/3", 0.3122], ["Ce", "1b", 0, 0, 0.5], ["Mn", "2d", "1/3", "2/3", 0.8425], ["O", "3e", 0.5, 0, 0], ["O", "6i", 0.1791, 0.8209, 0.6855]], "relaxed_in": "r²SCAN+U (U = 1 eV on Ce and 1.7 eV on Mn)", "starting_structure": "a calculated one from the Alexandria database"}, "values": {"magnetic_order": "antiferromagnetic", "kind_of_order_is_decided_in_this_method": true, "net_moment_μB_per_formula_unit": 0.0, "site_moments_μB": {"Mn": [2.62, -2.62]}, "list_of_orders": [{"order": "the ground state's order (spins opposed in all of the Mn–Mn pairs at 4.01 Å and all at 5.88 Å)", "energy_meV_per_magnetic_atom": -35}, {"order": "spins opposed in all of the Mn–Mn pairs at 4.01 Å and none at 5.88 Å", "energy_meV_per_magnetic_atom": -29}, {"order": "spins opposed in 2/3 of the Mn–Mn pairs at 4.01 Å and 1/3 at 5.88 Å", "energy_meV_per_magnetic_atom": -25}, {"order": "spins opposed in 2/3 of the Mn–Mn pairs at 4.01 Å and 2/3 at 5.88 Å", "energy_meV_per_magnetic_atom": -24}, {"order": "parallel spins", "energy_meV_per_magnetic_atom": 0}]}, "ground_state": {"method": "r²SCAN+U", "program": "dft", "energy_above_hull_meV_per_atom": 67}, "notes_on_the_results": {"notes": ["By their coarse meshes of k-points, the list's energies can be several meV off.", "Another structure of this formula, one built by analogy with a form of Ba₃ErMn₂O₉, in space group P6_3/mmc, lies 66 meV per atom below the crystal.", "Spins are opposed in all of the Mn–Mn pairs at 4.00 Å and in none at 5.73 Å. The spins form alternating (001) layers, 2.2 to 4.9 Å apart. The pairs that O bridges at over 140° are Mn–O–Mn at 4.00 Å (180°), all opposed.", "This is the lowest state found from nine collinear starts. The list's distances and energies, per Mn, are from rougher runs with fewer k-points, on the structure relaxed from parallel spins. With the two compared states relaxed and with the full k-points, this state lies 34 meV per Mn below parallel spins. The list leaves out further states, from −17.2 up."]}}